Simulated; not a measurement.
{"formula": "FePd5Zn4", "space_group": "P4/mmm", "property": "Bader charges", "method": {"name": "r²SCAN, with Bader's analysis of the density", "program": "our DFT code", "known_error": "In our tests on over 100 crystals, our DFT code's and VASP's mean charges of an element differed by 0.01 e in the median, and by about 0.3 e at most, in perchlorates, where our DFT code's match a calculation with all the electrons."}, "notes": ["Sites are numbered by element in the order of the structure's list, and are given only where an element's atoms differ by 0.05 e or more.", "A Bader charge is not an oxidation state: in a salt it's usually smaller, and in an alloy it also counts how the atoms share the space.", "Our own script averages the atoms' charges, and gives any maximum of the density on a bond between two like atoms of a non-metal or metalloid to those atoms.", "Electrons between the atoms, as in an electride, count as an atom's unless the density has a maximum there.", "The remaining notes are on the crystal's structure and ground state.", "r²SCAN puts the magnetic metals Cr, Fe and Co too low in energy beside many of their compounds, so one that has been made can seem unstable, most of all where that element is among its competing phases.", "r²SCAN can give a metal moments that are too large, or that the real one lacks, and can choose the wrong order."], "caution": "The crystal's structure or ground state is in some doubt; see the notes after the results.", "structure": {"cell": {"a": 2.878, "c": 16.827}, "sites": [["Fe", "1a", 0, 0, 0], ["Pd", "1d", 0.5, 0.5, 0.5], ["Pd", "2h", 0.5, 0.5, 0.1001], ["Pd", "2h", 0.5, 0.5, 0.3002], ["Zn", "2g", 0, 0, 0.2004], ["Zn", "2g", 0, 0, 0.4001]], "relaxed_in": "r²SCAN", "starting_structure": "a calculated one from the Alexandria database"}, "values": {"mean_charges_e": {"Fe": 0.7, "Pd": -0.51, "Zn": 0.46}, "charges_of_unlike_sites_e": {"Pd1": -0.47, "Pd2": -0.57, "Pd3": -0.47}, "mean_basin_volumes_Å3": {"Fe": 10.9, "Pd": 16.7, "Zn": 11.2}}, "ground_state": {"method": "r²SCAN", "program": "our DFT code", "energy_above_hull_meV_per_atom": 14, "magnetic_order": "ferromagnetic", "kind_of_order_is_decided_in_this_method": false}, "notes_on_the_results": {"notes": ["The remaining notes are on the crystal's structure and ground state.", "The magnetic order is undecided, since the lowest states are too close to rank with confidence.", "The magnetic order is in doubt, since the runs that ranked the orders may have filled the orbitals differently."]}, "run_times": {"this_property": ["Our DFT code, r²SCAN single point with Bader charges (10 atoms, 576 k-points, spin-polarised): 1.8 min on 4 vCPUs (AMD EPYC)."]}}